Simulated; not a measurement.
{"formula": "BaRh2Si9", "space_group": "C2/c", "property": "point defect", "of": {"defect": "interstitial H"}, "method": {"name": "r²SCAN supercell at one k-point, searched from several starting structures in PBEsol, corrected for its size, and set against HSE06's band edges", "program": "VASP 6.6.1, with our DFT code for the band edges and the permittivity, and pydefect 0.10.1 for the correction", "known_error": "Hydrogen's levels were 0.07 eV from measured ones on average in eight semiconductors; formation energies were 0.5 eV off for Schottky and Frenkel pairs, nearly all in halides, and a like calculation of neutral oxygen vacancies was 0.8 eV off."}, "notes": ["This method can miss carriers that trap themselves on low-spin Co in its oxides, so it may miss one on Rh here, and a shallow level may in truth be deep.", "H₂ is taken as no richer than at 1000 K and 1 bar, and all else is at 0 K.", "Only its likeliest places were calculated, so a lower one may have been missed. Only the nearest neighbours are listed, so longer bonds may be left out.", "The remaining notes are on the crystal's structure and ground state.", "In an intermetallic compound, boride, carbide or silicide of a transition metal, the gap in r²SCAN can be too wide as well as too narrow."], "caution": "Some of these results are doubtful; see the notes after them.", "values": {"host_band_gap_eV": 0.34, "stable_charges": [1, 0], "transition_levels": [{"charges": "+1/0", "above_valence_band_eV": 0.33, "below_conduction_band_eV": 0.01, "kind": "shallow donor"}], "formation_energy_with_fermi_level_at_valence_band_top_eV": {"+1": 0.9, "0": 1.24}, "formation_energy_with_fermi_level_in_mid_gap_eV": 1.07, "growth_for_these_energies": {"favours_the_defect": "most", "chemical_potentials_from_elements_at_0_K_eV": {"H": -0.71}, "in_equilibrium_with": ["H₂ gas at 1000 K and 1 bar"]}}, "structure": {"cell": {"a": 6.235, "b": 21.366, "c": 6.249, "beta": 90.36}, "sites": [["Ba", "4e", 0, 0.1869, 0.25], ["Rh", "4e", 0, 0.569, 0.25], ["Rh", "4e", 0, 0.9318, 0.25], ["Si", "4e", 0, 0.7504, 0.25], ["Si", "8f", 0.0006, 0.3402, 0.5248], ["Si", "8f", 0.1264, 0.0435, 0.1113], ["Si", "8f", 0.128, 0.4555, 0.3889], ["Si", "8f", 0.2267, 0.159, 0.7528]], "relaxed_in": "r²SCAN", "starting_structure": "a calculated one from the Materials Project"}, "ground_state": {"method": "r²SCAN", "program": "our DFT code", "energy_above_hull_meV_per_atom": 11, "magnetic_order": "none"}, "notes_on_the_results": {"notes": ["Charges from +1 to −1 were calculated, in a supercell of 96 atoms whose images lie 12.5 Å apart. There, at one mean-value k-point, away from Γ, VASP relaxed twelve defect structures with PBEsol, and then, with r²SCAN, the best at each charge that the defect held. A relaxation stops, often at its first step in the second functional, once it is predicted to gain under 4 meV more in the first or 8 meV in the second, and that gain is counted. One that runs out of steps may have up to 50 meV left. The size correction (after Kumagai and Oba) uses a static permittivity of 30 to 45 by axis, from our DFT code's perturbation theory with r²SCAN. That functional gives this crystal a direct gap of only 0.30 eV, so the permittivity is a rough one, from a coarse k-mesh that avoids the points of high symmetry.", "Aligned by the mean electrostatic potential, HSE06's valence-band top lies 0.20 eV below r²SCAN's, and its conduction-band bottom level with r²SCAN's, whose gap is 0.14 eV with the supercell's settings. Unless it is said below, a deep level stays put while those edges move, so its depth changes by that edge's shift.", "The level (+1/0) is shallow: no deeper state of its electron was found by a search that began in PBEsol, and a hydrogen-like model with a calculated band mass of 0.64 free-electron masses binds it by under 0.01 eV.", "At a charge of +1, it has 1 Si at 1.67 Å and 1 Rh at 1.70 Å.", "These further numbers aren't settled. A state at a charge of 0 isn't counted, since some of the charge is in a band. If it is counted, then by r²SCAN's own states, at +1, 0 and −1, (+1/0) lies 1.26 eV inside the conduction band. A carrier in a wide orbital is counted from its band edge there, and moves with it from r²SCAN to HSE06. The energy of so spread a hole depends on the cell. At its one k-point, the perfect crystal's highest filled level lies 0.13 eV below the valence-band top.", "With the Fermi level at the valence-band top, the formation energy is 2.63 eV at a charge of −1. By these runs that charge is never stable, and in a larger cell the defect may not keep it."]}, "run_times": {"this_property": ["Our DFT code, r²SCAN single point (24 atoms, 24 k-points): 6 s on 4 vCPUs (AMD EPYC 9R45).", "Our DFT code, HSE06 single point with band energies, 3 runs (24 atoms, 36 k-points): from 2.4 min (bands at 5 k-points) to 3.9 min (bands at 10 k-points) on 32 vCPUs, summing to 8.8 min.", "Our DFT code, r²SCAN single point with band energies (24 atoms, 48 k-points, bands at 4 k-points): 24 s on 4 vCPUs (Intel Xeon Platinum 8375C).", "Our DFT code, r²SCAN DFPT permittivity and Born charges with their ground state (24 atoms, 36 k-points): 35 min on 4 vCPUs (Intel Xeon).", "Our DFT code, r²SCAN DFPT Γ-point phonons with their ground state (24 atoms, 36 k-points): 3.8 min on one H100 GPU.", "pydefect, finite-size charge corrections, 12 runs: 2 to 4 s each on 4 vCPUs, summing to 34 s.", "Its runs, timed or not, include those on the perfect crystal, and any on an element, but not those behind its hull of competing phases."]}}